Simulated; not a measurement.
{"formula": "Y2MgF8", "space_group": "C2/m", "property": "Seebeck coefficient against doping and temperature", "of": {"carriers": "electrons"}, "method": {"name": "Boltzmann equation at a constant relaxation time, on r²SCAN's bands with spin–orbit coupling", "program": "The DFT code and BoltzTraP2 26.3.1", "known_error": "In our only tests with gaps over 1 eV in r²SCAN, on three oxides and TiCoSb, whose gaps reach 2.2 eV, it fell short of all 14 measured coefficients, typically by a third."}, "notes": ["BoltzTraP2 interpolated the bands from 199 k-points that symmetry leaves distinct, and misses further points near the edges by about 1 meV.", "Each mass is that of one parabolic band with as many electrons and the same conductivity or Seebeck coefficient.", "The values without an axis are for grains of all orientations side by side. In so low a symmetry the axes are the conductivity's principal ones, which are found anew at each doping and temperature.", "While one sign of carrier conducts, the coefficient depends on how the relaxation time changes with energy, and not on its length. The second set of values has scattering in proportion to the density of states, which in doped crystals missed measurements by more, nearly always falling short, and sometimes had the wrong sign.", "Doping only moves the Fermi level in the static crystal's bands, which is crude at 10²¹ per cm³. Phonon drag and polarons are left out, and whether the crystal can be so doped or so heated isn't calculated.", "The remaining notes are on the crystal's structure and ground state.", "The gap of a halide in r²SCAN is typically 25 to 35% too narrow, by our tests."], "caution": "The crystal's structure or ground state is in some doubt; see the notes after the results.", "structure": {"cell": {"a": 9.401, "b": 7.015, "c": 4.549, "beta": 108.85}, "sites": [["Y", "4i", 0.3238, 0, 0.6205], ["Mg", "2a", 0, 0, 0], ["F", "4i", 0.1328, 0, 0.7631], ["F", "4i", 0.4191, 0, 0.2003], ["F", "8j", 0.1432, 0.1909, 0.2663]], "relaxed_in": "r²SCAN", "starting_structure": "a calculated one from the Alexandria database"}, "values": {"net_doping_per_cm3": [1e+18, 1e+19, 1e+20, 1e+21], "seebeck_coefficient_microvolt_per_K": {"300 K": [-457, -267, -131, -87], "600 K": [-665, -469, -286, -155], "900 K": [-768, -570, -375, -203]}, "seebeck_coefficient_with_scattering_by_density_of_states_microvolt_per_K": {"300 K": [-382, -192, -30, 100], "600 K": [-539, -341, -150, 16], "900 K": [-628, -430, -234, -51]}, "seebeck_coefficient_by_axis_microvolt_per_K": {"best conducting": {"300 K": [-472, -284, -154, -105], "600 K": [-692, -495, -311, -168], "900 K": [-780, -582, -387, -207]}, "second": {"300 K": [-460, -270, -126, -43], "600 K": [-638, -440, -254, -110], "900 K": [-735, -537, -343, -172]}, "third": {"300 K": [-426, -233, -80, -112], "600 K": [-640, -444, -267, -179], "900 K": [-778, -581, -390, -233]}}, "conductivity_over_relaxation_time_1e18_per_ohm_m_s": {"300 K": [0.033, 0.32, 2.1, 7.4], "600 K": [0.011, 0.11, 0.95, 5.9], "900 K": [0.006, 0.06, 0.58, 4.7]}, "conductivity_over_relaxation_time_by_axis_1e18_per_ohm_m_s": {"best conducting": {"300 K": [0.042, 0.41, 3.0, 13], "600 K": [0.016, 0.16, 1.5, 10], "900 K": [0.01, 0.1, 0.99, 8.4]}, "second": {"300 K": [0.035, 0.33, 2.3, 6.8], "600 K": [0.01, 0.1, 0.89, 4.6], "900 K": [0.0049, 0.049, 0.47, 3.4]}, "third": {"300 K": [0.023, 0.22, 1.1, 2.3], "600 K": [0.0056, 0.055, 0.47, 2.5], "900 K": [0.0031, 0.03, 0.29, 2.3]}}, "fermi_level_above_the_conduction_band_bottom_eV": {"300 K": [-0.07, -0.01, 0.07, 0.16], "600 K": [-0.26, -0.14, -0.02, 0.12], "900 K": [-0.49, -0.31, -0.13, 0.06]}, "conductivity_mass_in_electron_masses": {"300 K": [0.85, 0.89, 1.3, 3.8], "600 K": [2.6, 2.7, 3.0, 4.8], "900 K": [4.7, 4.7, 4.8, 6.0]}, "seebeck_mass_in_electron_masses": {"300 K": [0.75, 0.78, 1.1, 3.0], "600 K": [1.9, 1.9, 2.1, 3.2], "900 K": [2.8, 2.8, 2.9, 3.3]}, "highest_power_factor_over_relaxation_time_1e10_W_per_m_K2_s": {"300 K": 5.6, "600 K": 14, "900 K": 19}, "doping_at_that_power_factor_per_cm3": {"300 K": 1e+21, "600 K": 1e+21, "900 K": 1e+21}, "seebeck_coefficient_at_that_power_factor_microvolt_per_K": {"300 K": -87, "600 K": -155, "900 K": -203}, "with_a_coefficient_of_at_least_100_microvolt_per_K": {"highest_power_factor_over_relaxation_time_1e10_W_per_m_K2_s": {"300 K": 4.9}, "doping_at_that_power_factor_per_cm3": {"300 K": 4e+20}, "seebeck_coefficient_at_that_power_factor_microvolt_per_K": {"300 K": -100}}, "gap_of_these_bands_eV": 8.19}, "ground_state": {"method": "r²SCAN", "program": "dft", "energy_above_hull_meV_per_atom": 41, "magnetic_order": "none"}, "notes_on_the_results": {"notes": ["The bands have a gap of 8.19 eV, against a gap of 8.19 eV without spin–orbit coupling.", "Within 0.3 eV of their bottom, the conduction bands have minima at Γ (one valley) and at Γ (one valley, 0.21 eV higher).", "The highest power factor is sought among the dopings of 10¹⁷ to 10²¹ per cm³ that give the coefficient the carriers' own sign, and leave the Fermi level within 0.5 eV of the gap. At 300, 600 and 900 K it is still rising at one of those limits. At 300 K its coefficient is under 100 μV/K in size, so the carriers' own conduction of heat would leave a poor thermoelectric.", "The remaining notes are on the crystal's structure and ground state.", "Learned potentials relaxed some other structures of this formula and put them higher, and DFT didn't calculate them, so one may still be lower."]}, "run_times": {"this_property": ["r²SCAN+SOC single point with band energies, 3 runs (11 atoms, 75 k-points): from 9 s (bands at 40 k-points) to 15 s (bands at 105 k-points) on 16 vCPUs (AMD EPYC), summing to 38 s.", "BoltzTraP2, band interpolation and Boltzmann transport (11 atoms, 14 bands, 199 irreducible k-points): 8 s on 4 vCPUs (AMD EPYC).", "BoltzTraP2, band interpolation and search for valleys (11 atoms, 14 bands, 199 irreducible k-points): 3 s on 4 vCPUs (AMD EPYC).", "Together these used 11 vCPU-minutes."]}}